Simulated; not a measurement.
{"formula": "AsPO5", "space_group": "P2_12_12_1", "property": "electronic permittivity and Born charges", "method": {"name": "HSE06 perturbation theory, with the ions held, on the structure from r²SCAN", "program": "dft", "known_error": "In our tests of HSE06 on 19 crystals without moments, the electronic permittivity was typically 2% from the measured one, and at worst 35% too low."}, "notes": ["The indices and the reflectance, at normal incidence, hold well below the gap and above the vibrations, and the polarisability is by Clausius and Mossotti's relation. A single permittivity is a mean over directions, and the single index and the reflectance follow from the mean electronic permittivity. The principal indices are listed lowest first, and the birefringence is their spread.", "Tensors have x along a and y in the plane of a and b, and a Born tensor is that of the atom at its site's listed position, with a row for each direction of the field. An element's sites are numbered in the structure's order.", "The structure's stability wasn't tested in HSE06.", "The remaining notes are on the crystal's structure and ground state.", "The gap in r²SCAN is typically 20 to 30% too narrow, by our tests."], "values": {"electronic_permittivity": 2.96, "refractive_index": 1.72, "principal_refractive_indices": [1.701, 1.708, 1.75], "birefringence": 0.049, "reflectance_below_the_gap": 0.07, "electronic_polarisability_Å3_per_formula_unit": 7.43, "electronic_permittivity_tensor": [[3.06, 0, 0], [0, 2.89, 0], [0, 0, 2.92]], "born_charges_e": [{"site": "As", "mean": 4.95, "tensor": [[5.42, -0.32, -0.02], [0.82, 4.62, 0.34], [-0.36, 0.36, 4.81]]}, {"site": "P", "mean": 4.0, "tensor": [[4.12, -0.14, -0.13], [0.43, 3.92, 1.13], [0.07, 1.14, 3.97]]}, {"site": "O1", "mean": -1.77, "tensor": [[-1.33, 0.1, 0.62], [0.2, -1.24, -0.61], [0.49, -0.35, -2.73]]}, {"site": "O2", "mean": -1.73, "tensor": [[-2.21, -0.48, 0.58], [-0.38, -1.5, 0.22], [0.49, 0.25, -1.5]]}, {"site": "O3", "mean": -1.87, "tensor": [[-2.34, 0.92, -0.66], [0.82, -1.75, 0.64], [-0.87, 0.88, -1.53]]}, {"site": "O4", "mean": -1.82, "tensor": [[-2.3, 0.45, -0.8], [0.77, -1.46, 0.81], [-0.93, 0.62, -1.71]]}, {"site": "O5", "mean": -1.75, "tensor": [[-1.35, -0.56, -0.12], [-0.62, -2.6, -0.35], [-0.31, -0.62, -1.32]]}]}, "structure": {"cell": {"a": 4.549, "b": 8.181, "c": 8.471}, "sites": [["As", "4a", 0.1229, 0.1501, 0.4017], ["P", "4a", 0.1121, 0.534, 0.7828], ["O", "4a", 0.0436, 0.5037, 0.9597], ["O", "4a", 0.0886, 0.82, 0.0394], ["O", "4a", 0.1571, 0.5964, 0.2465], ["O", "4a", 0.1636, 0.0206, 0.8216], ["O", "4a", 0.2136, 0.7117, 0.7521]], "relaxed_in": "r²SCAN", "starting_structure": "a measured one from the Crystallography Open Database"}, "ground_state": {"method": "r²SCAN", "program": "dft", "energy_above_hull_meV_per_atom": 0, "magnetic_order": "none"}, "notes_on_the_results": {"notes": ["The remaining notes are on the crystal's structure and ground state.", "An estimate puts this formula's other structure higher. It rests on a stored DFT result in the DFT code's r²SCAN+rVV10, shifted by a fit to the scale of the DFT code's r²SCAN. Only the shift depends on a structure that a learned potential relaxed."]}, "run_times": {"this_property": ["HSE06 single point (28 atoms, 8 k-points): 29 s on 16 vCPUs (AMD EPYC).", "HSE06 DFPT permittivity and Born charges with their ground state (28 atoms, 8 k-points): 4.7 min on 16 vCPUs (AMD EPYC).", "Together these used 82 vCPU-minutes."]}}